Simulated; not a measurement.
{"material": "amorphous SiO₂/largely crystalline HfO₂ with an oxide layer of 75% Sc and 25% Ga", "family": "dipole layers between amorphous silica and largely crystalline hafnia", "design": {"dopant": "Ga", "codopant": "Sc", "share": 75}, "added_cations_1e14_per_cm2": {"Ga": 1.81, "Sc": 5.44}, "method": "Learned potentials made this structure. NEP89 quenched the two films, and PET-MAD relaxed them, and then, with every mass set to 25 u, melted the middle of the stack at 5000 K, held it at 3200 K for 4.5 ps, cooled it to 1400 K in 9 ps and then to 100 K, and relaxed it. r²SCAN at 500 eV (PAW, Γ point, dipole correction) then relaxed it for up to 12 steps, towards 0.12 eV/Å. Atoms tagged 0 stayed where the potentials put them, and those tagged 2 moved as one body. The undoped stacks' and crystalline oxides' values were calculated beforehand in the DFT code, with the same PAW files. A threshold shift is the vacuum step of a blank, which is the same stack with a layer of HfO₂, less this stack's.", "check_against_measurements": "This method missed its check: for six elements, differences between mean shifts were 0.32 V off, where 0.25 was allowed and predicting no change gives 0.44. That supports a large change's direction, and not its size. The other quantities are unchecked. No measured shift was compared for Ga. Measured with Sc alone, in other stacks: −0.05 V for a whole film of its oxide, with fixed charge taken out (Adachi et al., ECS Transactions 11(4), 157, 2007).", "limits": "There is no silicon channel, gate metal or fixed charge, and the layer was put at the interface by hand. The potentials have no explicit long-range electrostatics. PET-MAD's energies favour large dipoles more than r²SCAN's do, so it probably exaggerates differences between layers. The slab's free faces can set its gap. The melt's height is fixed by an assumed volume for each oxide, which the added thickness mostly repeats.", "note": "This is one small glass. Its step scatters from glass to glass by 0.6 to 1.2 V, depending on the layer, so only the mean of many is a prediction. A state's shares are as the DFT code divides it among the atoms, and another division would give other shares.", "zero_of_the_shifts": "The blank only adds HfO₂ to HfO₂, which should shift nothing, yet its vacuum step lies 0.26 ± 0.05 V from that of the stack with no layer, for an unknown cause. So the zero of these shifts is unsure by about that much, and those from the blank were mostly more negative than the measured ones. This layer's mean shift is negative from the blank and positive from the stack with no layer, so the calculation doesn't show which way it moves a threshold.", "threshold_shift_of_all_cells_V": {"mean": -0.206, "standard_error": 0.065, "cells": 125, "mean_from_the_stack_with_no_layer": 0.062}, "r2SCAN": {"vacuum_step_hafnia_less_silica_eV": -2.511, "slab_gap_eV": 3.721, "highest_filled_state_shares": {"O": 0.96, "Si": 0.03, "Hf": 0.0, "Sc": 0.01, "Ga": 0.0}, "lowest_empty_state_shares": {"O": 0.39, "Si": 0.0, "Hf": 0.61, "Sc": 0.0, "Ga": 0.0}, "threshold_shift_V": 0.687, "largest_force_left_eV_per_angstrom": 0.11, "dopants": {"Ga": {"effective_coordination_number": 3.9, "oxygen_bond_angstrom": 1.852, "share_of_its_oxygens_on_Si": 0.43, "share_of_its_oxygens_on_Hf": 0.71}, "Sc": {"effective_coordination_number": 4.4, "oxygen_bond_angstrom": 2.055, "share_of_its_oxygens_on_Si": 0.29, "share_of_its_oxygens_on_Hf": 0.71}}, "Si_O_Si_bridges": 44, "oxygens_on_one_Si": 9, "O_O_bonds": 0}, "structure_from_the_learned_potentials": {"cell_angstrom": [10.5, 10.5, 29.0], "elements": "O Si O O O O O O Si Si O O O Si O O O Si O O Si O O O Si Si O Si Si Si Si O O O O O O Si Si O Si O Si O O O O O Si Si O O O Si O O O Si O O Si O Si O O Si Si O O O O O Hf O O O Hf O O O O O O O O O Hf O Hf O O O O O O O Hf O O O O O Hf O Hf O O O Hf O Hf Hf Hf O O O Hf O Hf Hf O O O Hf Hf O Hf O Hf O O Hf O O O Hf O Hf Hf Hf O Hf O O O O O Sc O O Sc Sc Ga O O Ga O O Sc Sc Sc O O O", "tags": "11000011000111110101000110110001100010001001010111000100100101010110100021211122221122221212212211122111121222221212111121122122212211111212211111111111111111111111", "positions_angstrom": [[0.424, 4.423, 11.99], [0.864, 1.053, 9.479], [7.84, 9.416, 5.853], [8.157, 5.403, 7.642], [1.144, 0.239, 6.099], [3.814, 4.537, 5.84], [7.22, 8.944, 10.367], [6.581, 0.922, 9.981], [5.002, 1.686, 6.375], [2.759, 5.348, 6.802], [5.724, 2.92, 5.629], [1.771, 10.37, 10.222], [4.554, 9.667, 10.049], [3.265, 10.217, 10.865], [7.304, 6.711, 11.323], [3.876, 8.218, 14.5], [7.448, 3.324, 9.15], [9.455, 5.086, 11.664], [1.737, 1.59, 8.221], [1.205, 1.532, 15.734], [8.158, 5.497, 6.014], [0.932, 2.723, 5.901], [3.029, 6.828, 6.221], [9.257, 4.927, 10.036], [8.346, 7.982, 11.229], [9.995, 9.21, 8.905], [9.746, 8.546, 10.361], [1.325, 3.103, 11.824], [6.322, 9.556, 6.419], [4.019, 7.942, 6.837], [8.679, 4.283, 8.692], [5.186, 5.774, 10.207], [9.604, 6.717, 11.889], [1.177, 5.092, 6.701], [6.14, 9.698, 8.036], [0.122, 8.522, 5.856], [3.043, 9.242, 12.17], [4.744, 5.787, 8.699], [5.435, 4.437, 6.084], [9.903, 0.354, 8.954], [5.787, 6.282, 11.629], [5.652, 0.36, 5.758], [0.051, 3.935, 6.479], [5.638, 5.119, 12.704], [9.838, 3.474, 7.874], [5.104, 3.078, 10.252], [8.956, 8.503, 7.892], [3.266, 0.789, 14.253], [1.67, 1.063, 14.244], [6.176, 2.331, 9.288], [4.578, 7.365, 8.273], [5.369, 8.294, 6.005], [9.338, 4.465, 5.525], [4.384, 8.771, 13.027], [8.583, 6.984, 5.614], [2.973, 9.179, 6.746], [0.726, 2.262, 10.536], [1.333, 9.26, 6.703], [5.412, 1.902, 7.92], [2.905, 3.554, 11.697], [9.041, 8.372, 6.27], [5.489, 9.962, 13.215], [1.845, 1.586, 6.602], [6.687, 7.618, 14.678], [5.596, 4.886, 7.646], [4.248, 2.642, 11.551], [6.146, 9.882, 9.645], [3.397, 1.702, 6.192], [4.96, 7.558, 12.16], [3.217, 5.222, 8.385], [0.969, 8.95, 8.26], [6.674, 5.241, 5.385], [6.52, 7.738, 23.189], [0.806, 10.146, 14.068], [10.476, 5.999, 23.562], [2.752, 6.267, 16.274], [5.156, 1.179, 14.603], [4.286, 4.268, 17.925], [2.418, 9.495, 23.609], [5.223, 9.487, 23.558], [2.737, 4.24, 21.785], [0.018, 4.251, 21.599], [4.104, 9.461, 19.992], [5.42, 5.378, 15.629], [2.419, 5.99, 23.603], [7.993, 0.741, 21.798], [6.519, 0.738, 23.185], [7.665, 9.492, 23.615], [0.138, 4.452, 19.432], [0.024, 0.742, 21.602], [9.54, 0.853, 17.817], [10.469, 2.503, 23.553], [2.743, 0.74, 21.794], [6.57, 9.416, 19.284], [5.274, 7.732, 21.6], [7.996, 7.745, 21.804], [2.828, 9.622, 18.328], [6.824, 2.547, 19.857], [6.658, 2.842, 14.841], [5.266, 4.237, 21.593], [2.413, 2.494, 23.604], [3.632, 1.182, 11.339], [5.63, 0.702, 19.455], [9.303, 9.557, 20.01], [3.217, 2.401, 17.891], [0.026, 7.756, 21.609], [4.23, 0.545, 17.962], [7.99, 4.246, 21.792], [3.857, 5.989, 22.076], [7.66, 2.492, 23.604], [9.108, 5.995, 22.088], [1.269, 4.244, 23.182], [2.889, 5.773, 18.151], [5.272, 0.734, 21.597], [4.077, 5.959, 19.905], [5.222, 5.983, 23.554], [5.43, 7.75, 19.395], [1.811, 3.889, 18.424], [10.291, 7.814, 19.469], [5.224, 7.223, 15.849], [5.218, 2.49, 23.551], [6.146, 10.26, 15.679], [4.382, 2.41, 16.155], [1.275, 7.745, 23.192], [1.27, 0.744, 23.187], [6.608, 5.999, 19.555], [3.859, 9.491, 22.081], [7.665, 5.988, 23.613], [9.103, 2.495, 22.079], [8.742, 9.696, 15.664], [10.475, 9.503, 23.573], [3.853, 2.491, 22.074], [1.177, 6.298, 19.081], [6.842, 3.987, 17.707], [1.821, 1.052, 18.577], [8.196, 2.496, 18.339], [8.366, 4.212, 12.508], [6.515, 4.239, 23.181], [0.102, 0.562, 19.512], [9.112, 9.495, 22.093], [2.744, 7.743, 21.797], [5.584, 4.228, 19.506], [9.316, 4.3, 17.983], [9.298, 6.006, 19.965], [0.717, 7.354, 14.062], [1.556, 9.185, 16.765], [6.927, 1.023, 17.869], [7.361, 9.302, 14.187], [9.668, 2.497, 19.886], [9.091, 7.732, 17.917], [0.045, 10.438, 16.107], [7.473, 9.618, 17.242], [5.704, 3.732, 16.215], [5.296, 2.452, 12.808], [8.609, 8.889, 12.613], [6.74, 3.794, 13.217], [1.225, 2.115, 13.102], [1.256, 9.262, 19.513], [8.014, 6.059, 18.123], [0.149, 8.486, 12.725], [2.023, 7.822, 15.316], [3.902, 7.817, 17.957], [4.181, 2.466, 19.771], [6.454, 7.553, 17.474]]}, "structure_after_r2SCAN": {"cell_angstrom": [10.5, 10.5, 29.0], "elements": "O Si O O O O O O Si Si O O O Si O O O Si O O Si O O O Si Si O Si Si Si Si O O O O O O Si Si O Si O Si O O O O O Si Si O O O Si O O O Si O O Si O Si O O Si Si O O O O O Hf O O O Hf O O O O O O O O O Hf O Hf O O O O O O O Hf O O O O O Hf O Hf O O O Hf O Hf Hf Hf O O O Hf O Hf Hf O O O Hf Hf O Hf O Hf O O Hf O O O Hf O Hf Hf Hf O Hf O O O O O Sc O O Sc Sc Ga O O Ga O O Sc Sc Sc O O O", "tags": "11000011000111110101000110110001100010001001010111000100100101010110100021211122221122221212212211122111121222221212111121122122212211111212211111111111111111111111", "positions_angstrom": [[0.394, 4.477, 11.978], [0.833, 1.084, 9.462], [7.84, 9.416, 5.853], [8.157, 5.403, 7.642], [1.144, 0.239, 6.099], [3.814, 4.537, 5.84], [7.188, 8.984, 10.381], [6.561, 0.948, 9.995], [5.002, 1.686, 6.375], [2.759, 5.348, 6.802], [5.724, 2.92, 5.629], [1.719, 10.403, 10.221], [4.519, 9.716, 10.012], [3.228, 10.268, 10.818], [7.275, 6.756, 11.322], [3.848, 8.333, 14.435], [7.448, 3.324, 9.15], [9.425, 5.13, 11.643], [1.737, 1.59, 8.221], [1.191, 1.601, 15.668], [8.158, 5.497, 6.014], [0.932, 2.723, 5.901], [3.029, 6.828, 6.221], [9.24, 4.956, 10.024], [8.314, 8.021, 11.223], [9.995, 9.21, 8.905], [9.72, 8.572, 10.361], [1.289, 3.164, 11.766], [6.322, 9.556, 6.419], [4.019, 7.942, 6.837], [8.679, 4.283, 8.692], [5.177, 5.781, 10.21], [9.571, 6.756, 11.866], [1.177, 5.092, 6.701], [6.14, 9.698, 8.036], [0.122, 8.522, 5.856], [3.004, 9.307, 12.129], [4.744, 5.787, 8.699], [5.435, 4.437, 6.084], [9.903, 0.354, 8.954], [5.752, 6.342, 11.613], [5.652, 0.36, 5.758], [0.051, 3.935, 6.479], [5.6, 5.204, 12.717], [9.838, 3.474, 7.874], [5.082, 3.121, 10.201], [8.956, 8.503, 7.892], [3.225, 0.828, 14.191], [1.638, 1.126, 14.174], [6.168, 2.347, 9.275], [4.578, 7.365, 8.273], [5.369, 8.294, 6.005], [9.338, 4.465, 5.525], [4.357, 8.853, 12.958], [8.583, 6.984, 5.614], [2.973, 9.179, 6.746], [0.68, 2.312, 10.499], [1.333, 9.26, 6.703], [5.412, 1.902, 7.92], [2.863, 3.619, 11.619], [9.041, 8.372, 6.27], [5.453, 10.054, 13.128], [1.845, 1.586, 6.602], [6.621, 7.728, 14.565], [5.596, 4.886, 7.646], [4.198, 2.699, 11.479], [6.122, 9.914, 9.633], [3.397, 1.702, 6.192], [4.919, 7.631, 12.1], [3.217, 5.222, 8.385], [0.969, 8.95, 8.26], [6.674, 5.241, 5.385], [6.48, 7.866, 23.067], [0.759, 10.22, 13.992], [10.436, 6.127, 23.44], [2.797, 6.39, 16.164], [5.101, 1.26, 14.52], [4.22, 4.373, 17.811], [2.378, 9.624, 23.488], [5.183, 9.615, 23.437], [2.697, 4.368, 21.664], [-0.023, 4.379, 21.477], [4.047, 9.598, 19.88], [5.486, 5.489, 15.602], [2.379, 6.118, 23.482], [7.953, 0.869, 21.676], [6.479, 0.866, 23.064], [7.625, 9.62, 23.493], [0.072, 4.581, 19.295], [-0.016, 0.87, 21.48], [9.498, 0.977, 17.702], [10.429, 2.631, 23.431], [2.702, 0.868, 21.672], [6.505, 9.544, 19.191], [5.234, 7.86, 21.479], [7.955, 7.873, 21.683], [2.764, 9.741, 18.22], [6.776, 2.668, 19.761], [6.625, 2.891, 14.779], [5.226, 4.365, 21.471], [2.373, 2.622, 23.482], [3.584, 1.239, 11.285], [5.558, 0.83, 19.336], [9.248, 9.675, 19.89], [3.134, 2.514, 17.762], [-0.015, 7.884, 21.488], [4.164, 0.667, 17.836], [7.949, 4.374, 21.67], [3.817, 6.117, 21.954], [7.62, 2.62, 23.482], [9.067, 6.123, 21.967], [1.229, 4.372, 23.06], [2.841, 5.888, 18.034], [5.232, 0.862, 21.476], [4.021, 6.083, 19.789], [5.182, 6.111, 23.432], [5.381, 7.876, 19.278], [1.746, 4.012, 18.314], [10.236, 7.933, 19.338], [5.184, 7.321, 15.755], [5.178, 2.618, 23.429], [6.087, 10.345, 15.605], [4.307, 2.524, 16.037], [1.235, 7.873, 23.07], [1.23, 0.872, 23.065], [6.554, 6.116, 19.422], [3.818, 9.619, 21.959], [7.625, 6.116, 23.491], [9.062, 2.624, 21.957], [8.672, 9.81, 15.569], [10.435, 9.631, 23.451], [3.813, 2.619, 21.953], [1.099, 6.415, 18.913], [6.774, 4.077, 17.614], [1.77, 1.166, 18.499], [8.134, 2.608, 18.234], [8.334, 4.262, 12.488], [6.475, 4.367, 23.059], [0.042, 0.682, 19.396], [9.071, 9.623, 21.971], [2.703, 7.871, 21.675], [5.524, 4.342, 19.384], [9.25, 4.423, 17.867], [9.239, 6.139, 19.845], [0.694, 7.42, 13.979], [1.48, 9.262, 16.679], [6.862, 1.141, 17.771], [7.315, 9.41, 14.09], [9.609, 2.623, 19.774], [9.043, 7.838, 17.785], [-0.021, 10.523, 16.005], [7.383, 9.738, 17.134], [5.655, 3.811, 16.115], [5.227, 2.537, 12.755], [8.609, 8.945, 12.588], [6.696, 3.86, 13.162], [1.2, 2.186, 13.05], [1.198, 9.381, 19.406], [7.949, 6.179, 17.976], [0.141, 8.534, 12.622], [1.987, 7.924, 15.216], [3.845, 7.943, 17.87], [4.121, 2.589, 19.656], [6.4, 7.702, 17.372]]}, "run_times": ["melt and quench of 2 cells with the learned potential PET-MAD, 64 runs (164 atoms): 4,152 to 5,146 s each on 4 vCPUs (AMD EPYC).", "r²SCAN relaxation, 127 runs (164 atoms): 97 to 1,127 s each on 16 vCPUs (AMD EPYC, Intel Xeon).", "HSE06 single point, 4 runs (164 atoms): 407 to 981 s each on 16 vCPUs (AMD EPYC, Intel Xeon)."]}